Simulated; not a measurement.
{"formula": "Zn3BeSe4", "space_group": "P-43m", "property": "surface energy and band edges", "of": {"face": "(1 1 0)", "terminations": ["ZnBeSe2, with Se at 1.85 Å beneath it as cut", "Se, with 2 Zn at 0.10 Å beneath it as cut"]}, "method": {"name": "r²SCAN on a slab, with HSE06 for the band edges that are marked so", "program": "dft", "known_error": "In our tests on ten faces, ionisation energies were on average 0.4 eV off in HSE06 and 0.8 in r²SCAN, and up to 1.1 and 1.7 too low (MgO), and seven faces' affinities 0.3 and 0.4 eV off on average, and up to 0.9 and 1.2; the surface energy is untested."}, "notes": ["The cut breaks 6.9 Zn–Se (2.44 Å) and 2.3 Be–Se (2.27 Å) bonds per nm², for the two new faces together.", "The slab's two sides differ, so its energy and stress are their means, and any pair of numbers is in the order of the terminations.", "The slab is bare and stoichiometric. A learned potential (PET-OMat) chose its cut and starting positions, from which r²SCAN relaxed it, with its middle held. A reconstruction may have been missed.", "The remaining notes are on the crystal's structure and ground state.", "The gap in r²SCAN is typically 20 to 30% too narrow, by our tests."], "structure": {"cell": {"a": 5.54}, "sites": [["Zn", "3c", 0, 0.5, 0.5], ["Be", "1a", 0, 0, 0], ["Se", "4e", 0.2367, 0.2367, 0.2367]], "relaxed_in": "r²SCAN", "starting_structure": "a calculated one, made by putting other elements into a structure from the Materials Project or the Crystallography Open Database and relaxing it with the learned potential PET-OMat", "slab": {"atoms": 40, "thickness_A": 19.6, "surface_cell": {"a": 5.54, "b": 7.84, "gamma": 90.0}}}, "values": {"mean_surface_energy_J_per_m2": 0.44, "ionisation_energy_eV": [6.06, 5.96], "electron_affinity_eV": [3.59, 3.48], "ionisation_energy_hse06_eV": [6.39, 6.28], "electron_affinity_hse06_eV": [3.4, 3.29], "mean_tensile_surface_stress_averaged_over_directions_N_per_m": 0.4, "outer_atoms_move_out_from_slab_middle_A": [{"Zn": -0.43, "Se": 0.17, "Be": -0.49}, {"Se": 0.12}]}, "ground_state": {"method": "r²SCAN", "program": "dft", "energy_above_hull_meV_per_atom": 17, "magnetic_order": "none"}, "run_times": {"this_property": ["The learned potential PET-OMat, first guess at the structure, which DFT may not use (8 atoms): 9 s on 4 vCPUs (Intel Xeon).", "The learned potential PET-OMat, screening and relaxations of candidate slabs, 4 runs (at most 128 atoms): from 42 s (1 face) to 3.9 min (9 faces) on 16 vCPUs (AMD EPYC), summing to 6.8 min.", "r²SCAN single point, 9 runs: from 18 s (40 atoms, 12 k-points, cell with vacuum) to 8.6 min (104 atoms, 28 k-points, cell with vacuum) on 16 vCPUs (AMD EPYC), summing to 28 min.", "r²SCAN single point, 5 runs: from 12 s (24 atoms, 9 k-points, cell with vacuum) to 2.9 min (8 atoms, 1,218 k-points) on 4 vCPUs (AMD EPYC), summing to 4.4 min.", "r²SCAN single point, 5 runs: from 6 s (8 atoms, 80 k-points) to 37 s (24 atoms, 16 k-points, cell with vacuum) on 4 vCPUs, summing to 95 s.", "r²SCAN relaxation in a fixed cell, 2 runs (24 atoms, 9 k-points, cell with vacuum, 4 steps): 17 to 36 s each on 4 vCPUs.", "r²SCAN relaxation in a fixed cell, 2 runs (9 k-points, cell with vacuum): 7 s (32 atoms, 2 steps) and 31 s (40 atoms, 4 steps) on 16 vCPUs (AMD EPYC).", "r²SCAN single point with band energies, 2 runs (cell with vacuum): 28 s (32 atoms, 16 k-points, bands at 20 k-points) and 54 s (40 atoms, 12 k-points, bands at 22 k-points) on 16 vCPUs (AMD EPYC).", "r²SCAN single point with band energies (8 atoms, 54 k-points, bands at 1 k-point): 7 s on 4 vCPUs (AMD EPYC).", "HSE06 single point (8 atoms, 54 k-points): 9 s on 16 vCPUs (AMD EPYC).", "HSE06 single point, 2 runs (24 atoms, cell with vacuum): 31 s (9 k-points) and 40 s (6 k-points) on 16 vCPUs (AMD EPYC).", "Together these used 11 vCPU-hours.", "These runs were for 5 cuts of its faces together."]}}